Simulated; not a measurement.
{"material": "amorphous In₃₈Zn₃₇Al₂₅ oxide", "family": "amorphous oxide semiconductors", "design": {"base": "In", "second": "Al", "second_percent": 25, "third": "Zn", "third_percent": 37, "fourth": null, "fourth_percent": 0}, "nominal_atomic_percent": {"Al": 10.8, "In": 16.41, "O": 56.8, "Zn": 15.98}, "method": "One cell of this glass, which learned potentials quenched from the melt and DFT then relaxed. One cell's values scatter about the glass's. Springs kept the hot anions from pairing. So fast a quench leaves more disorder than a real glass has, and the composition may really crystallise or unmix. VASP then calculated the cells in r²SCAN+rVV10 at one k-point, without spin. A cell counts as relaxed if no force is over 0.15 eV/Å. A learned potential proposes how the ions follow a strain or a field, and directions in which it slides are pinned. That can leave one cell's modulus a fifth too high. The moduli are Voigt's averages, an upper bound. Neighbours are counted within 1.32 times the cation's usual distance to its three nearest anions, and their means are over the cations. The mean bond length averages each kind of bond's median. The formation energy is from the elements' crystals and molecules, whose runs had their own cutoff and k-meshes, with no correction. The electrons' responses are plain r²SCAN's. ε∞ is from our DFT code, by perturbation theory on a 3×3×3 mesh, with the cells as VASP had relaxed them. The ions' part of κ is VASP's, with Born charges from a finite field at one k-point. The spectrum is VASP's, of independent electrons on a 3×3×3 mesh, with the empty bands raised by HSE06's shift. Tauc's line is fitted where α is 30,000 to 200,000 per cm, and no gap is given where it ends well below the cells' lowest transitions. The index is at 633 nm, from our DFT code's ε∞, with that spectrum's dispersion.", "check_against_measurements": {"summary": "Against measurements on dense films and bulk glasses of oxides and oxynitrides, this method's mean error, and its root-mean-square error in a change, were: density 1% low and 5% (45 cases); Young's modulus 18% low and 21% (29 cases); index 1% high and 3% (34 cases); dielectric constant κ 3% low and 37% (76 cases); Tauc gap 13% low and 23% (31 cases, and 1 with no value). Over amorphous materials of all sorts, they were 1% high and 2% for 50 bond lengths, and 1% high and 13% for 53 coordination numbers. No formation energy or thermal conductivity was compared. Those cases had ε∞ from VASP's finite field at one k-point, so the index and κ with our DFT code's ε∞ haven't been compared with measurements.", "properties": {"density": {"bar": "met", "least_change_taken_as_resolved": "12%"}, "Young's modulus": {"bar": "missed, with an error in a change of 21% (23% among films), against a bar of 11% and 64% for predicting no change", "least_change_taken_as_resolved": "26%"}, "refractive index": {"bar": "missed, with an error in a change of 4.1% among films, against a bar of 3.5% and 19% for predicting no change", "least_change_taken_as_resolved": "7%"}, "dielectric constant κ": {"bar": "missed, with an error in a change of 37% (45% among films), against a bar of 15% and 90% for predicting no change", "least_change_taken_as_resolved": "57%"}, "mean bond length": {"bar": "missed, with an error in a change of 2.7% among films, against a bar of 2% and 22% for predicting no change", "least_change_taken_as_resolved": "4%"}, "mean coordination number": {"bar": "missed, with an error in a change of 13% (15% among films), against a bar of 10% and 69% for predicting no change", "least_change_taken_as_resolved": "17%"}}}, "atoms_in_the_cell": {"Al": 11, "In": 17, "O": 59, "Zn": 17}, "density_g_per_cm3": 5.605, "youngs_modulus_gpa": 112.001, "mean_coordination": 4.822, "mean_bond_length_angstrom": 2.026, "formation_energy_ev_per_atom": -2.058, "static_dielectric_constant": 12.547, "refractive_index": 2.04, "bulk_modulus_gpa": 109.223, "shear_modulus_gpa": 42.135, "electronic_dielectric_constant": 3.966, "hse06_gap_between_levels_at_gamma_ev": 2.473, "failures": [], "structure_from_the_learned_potential": {"cubic_cell_side_angstrom": 10.877, "positions_angstrom": {"Al": [[1.94, 5.083, 9.173], [9.63, 5.921, 3.884], [2.703, 0.989, 1.646], [7.994, 7.215, 6.102], [0.507, 10.703, 5.36], [6.828, 5.084, 3.903], [8.553, 4.049, 1.463], [6.384, 10.248, 3.008], [8.527, 0.523, 10.044], [7.643, 8.691, 9.007], [3.84, 2.894, 0.117]], "In": [[2.812, 1.972, 4.912], [10.132, 3.579, 9.488], [6.195, 1.869, 5.268], [4.676, 4.358, 8.096], [2.067, 2.295, 8.04], [1.901, 9.083, 10.375], [6.599, 2.064, 8.689], [0.791, 3.552, 2.324], [10.631, 5.849, 6.938], [4.911, 10.302, 7.255], [9.084, 9.046, 4.178], [2.0, 6.755, 3.907], [4.627, 7.453, 9.449], [5.314, 10.365, 10.869], [4.304, 7.797, 1.993], [5.446, 7.526, 4.89], [7.44, 7.3, 1.393]], "O": [[0.341, 5.678, 2.994], [8.362, 7.696, 10.339], [7.77, 2.519, 1.59], [4.753, 3.828, 1.383], [6.103, 6.486, 3.059], [1.928, 9.803, 5.913], [10.152, 3.836, 0.749], [3.482, 0.654, 8.358], [5.026, 9.166, 3.592], [3.938, 6.02, 4.662], [2.281, 2.647, 1.201], [2.942, 6.109, 2.036], [0.917, 1.543, 5.848], [9.613, 7.14, 5.346], [5.807, 3.664, 3.996], [4.159, 1.135, 0.622], [0.87, 4.335, 7.974], [7.905, 7.494, 7.78], [8.404, 4.81, 3.102], [4.435, 8.437, 6.442], [2.645, 0.639, 3.334], [5.754, 0.975, 3.314], [3.318, 3.326, 6.686], [3.819, 8.912, 0.268], [6.226, 3.359, 7.053], [5.334, 3.219, 9.838], [1.609, 10.703, 0.921], [7.739, 5.223, 0.407], [5.909, 9.145, 9.079], [0.009, 10.016, 3.816], [3.238, 5.999, 8.362], [5.453, 6.851, 0.475], [0.615, 2.06, 9.409], [10.813, 7.476, 8.254], [0.54, 8.114, 0.748], [2.484, 8.58, 3.129], [0.704, 10.19, 9.063], [10.431, 2.19, 3.2], [6.459, 9.346, 1.455], [1.589, 6.436, 5.937], [8.994, 7.388, 2.834], [7.18, 5.73, 5.539], [2.386, 3.789, 3.947], [2.923, 3.68, 9.624], [7.266, 8.548, 5.257], [8.99, 4.818, 8.187], [2.984, 8.617, 8.643], [4.336, 0.692, 5.582], [8.673, 10.086, 8.836], [9.542, 0.394, 0.543], [5.891, 5.82, 8.961], [9.902, 10.273, 6.271], [6.636, 0.586, 7.099], [8.723, 1.947, 8.93], [8.372, 2.246, 5.763], [6.806, 0.696, 10.254], [0.819, 5.743, 10.315], [8.07, 10.616, 3.358], [9.93, 4.638, 5.32]], "Zn": [[10.325, 7.288, 10.121], [5.987, 2.504, 2.213], [5.822, 4.923, 0.113], [3.366, 9.982, 4.394], [9.018, 1.129, 2.303], [10.28, 9.264, 7.9], [1.181, 6.299, 1.213], [4.019, 4.635, 3.026], [8.066, 4.081, 6.538], [7.814, 5.951, 9.239], [0.892, 9.436, 2.267], [10.145, 2.703, 5.002], [2.726, 7.589, 7.011], [8.624, 0.675, 6.963], [0.334, 0.648, 10.574], [2.135, 10.265, 7.754], [2.724, 4.839, 5.723]]}}, "structure_relaxed_by_dft": {"cubic_cell_side_angstrom": 10.844, "positions_angstrom": {"Al": [[1.931, 5.069, 9.123], [9.593, 5.901, 3.872], [2.694, 0.991, 1.64], [7.96, 7.202, 6.086], [0.519, 10.659, 5.346], [6.793, 5.062, 3.889], [8.527, 4.034, 1.462], [6.363, 10.212, 3.001], [8.503, 0.547, 10.03], [7.626, 8.69, 8.983], [3.82, 2.894, 0.115]], "In": [[2.829, 1.971, 4.907], [10.11, 3.6, 9.483], [6.191, 1.851, 5.248], [4.672, 4.353, 8.049], [2.051, 2.287, 8.006], [1.886, 9.049, 10.34], [6.575, 2.06, 8.657], [0.791, 3.532, 2.347], [10.592, 5.843, 6.916], [4.902, 10.257, 7.24], [9.062, 9.028, 4.187], [1.978, 6.73, 3.879], [4.614, 7.434, 9.383], [5.292, 10.331, 10.835], [4.285, 7.752, 1.974], [5.414, 7.493, 4.879], [7.419, 7.286, 1.388]], "O": [[0.329, 5.651, 2.983], [8.334, 7.698, 10.315], [7.75, 2.501, 1.577], [4.733, 3.822, 1.38], [6.069, 6.456, 3.033], [1.931, 9.733, 5.897], [10.134, 3.826, 0.779], [3.486, 0.67, 8.337], [5.011, 9.122, 3.574], [3.909, 6.002, 4.646], [2.27, 2.649, 1.201], [2.919, 6.071, 2.013], [0.937, 1.522, 5.862], [9.578, 7.118, 5.338], [5.778, 3.641, 3.988], [4.147, 1.139, 0.618], [0.883, 4.319, 7.908], [7.918, 7.499, 7.759], [8.367, 4.788, 3.096], [4.451, 8.366, 6.473], [2.632, 0.648, 3.33], [5.718, 0.968, 3.3], [3.323, 3.307, 6.657], [3.8, 8.89, 0.272], [6.212, 3.347, 7.011], [5.316, 3.223, 9.803], [1.611, 10.667, 0.913], [7.729, 5.211, 0.397], [5.894, 9.125, 9.047], [0.015, 9.986, 3.802], [3.226, 5.987, 8.323], [5.434, 6.828, 0.442], [0.605, 2.072, 9.38], [10.825, 7.458, 8.235], [0.531, 8.074, 0.744], [2.481, 8.551, 3.111], [0.7, 10.176, 9.036], [10.421, 2.145, 3.213], [6.454, 9.316, 1.45], [1.561, 6.429, 5.906], [8.957, 7.366, 2.839], [7.142, 5.725, 5.518], [2.365, 3.779, 3.951], [2.907, 3.674, 9.596], [7.228, 8.529, 5.238], [8.98, 4.823, 8.159], [2.974, 8.607, 8.613], [4.332, 0.663, 5.567], [8.656, 10.087, 8.804], [9.519, 0.369, 0.557], [5.887, 5.821, 8.881], [9.872, 10.221, 6.237], [6.618, 0.574, 7.08], [8.693, 1.981, 8.934], [8.353, 2.216, 5.746], [6.779, 0.698, 10.227], [0.773, 5.688, 10.259], [8.038, 10.591, 3.372], [9.885, 4.62, 5.307]], "Zn": [[10.274, 7.266, 10.089], [5.959, 2.484, 2.184], [5.804, 4.908, 0.1], [3.364, 9.951, 4.366], [8.996, 1.115, 2.313], [10.26, 9.233, 7.875], [1.158, 6.253, 1.189], [4.003, 4.612, 3.028], [8.057, 4.06, 6.518], [7.791, 5.938, 9.21], [0.883, 9.408, 2.253], [10.126, 2.684, 5.008], [2.679, 7.602, 6.968], [8.605, 0.653, 6.964], [0.341, 0.663, 10.55], [2.129, 10.253, 7.735], [2.69, 4.831, 5.728]]}}, "run_times": ["r²SCAN response to a field in our DFT code, 4 runs (102 to 104 atoms): 30 to 31 s each on one H100."]}